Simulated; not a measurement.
{"formula": "La2OsO5", "space_group": "I4/m", "property": "relaxed structure and formation energy", "method": {"name": "r²SCAN", "program": "dft", "known_error": "On oxides and halides in our tests, it missed measured formation enthalpies by 0.07 eV per atom and volumes by 1% on average. Its competing phases and elements may have used any of our builds. Put on one zero, their energies agreed within 0.13 meV per atom in nine of ten, but about one magnetic run in fifty ended in another state."}, "notes": ["A learned potential took the relaxation's first steps, and DFT finished it. No distortion of lower symmetry was looked for, except any that an order of spins or orbitals brings, so the crystal may be unstable against one.", "The values with spin–orbit coupling rest on a further run, with no atom moved and the spins started along c. All the others leave it out.", "The hull is built from a list of measured and predicted phases of these elements, in the same method. Most of those were relaxed by a learned potential and then loosely by DFT, which in a few left the potential's cell as it was.", "In our tests the cohesive energies of 22 transition metals missed by 0.4 eV per atom on average, and a compound carries its elements' errors in proportion.", "A label such as O1 counts that element's sites, in the structure's order.", "The formation energy is relative to double hcp La, hcp Os and O₂ molecules.", "Our list of phases has no other structure of this formula, so none was compared.", "The magnetic orders were compared without spin–orbit coupling, which is strong on Os, and can change which is lowest.", "r²SCAN can choose the wrong magnetic order, or give one to a crystal that really has none."], "caution": "Some of these results are doubtful; see the notes after them.", "structure": {"cell": {"a": 8.96, "c": 6.028}, "sites": [["La", "8h", 0.1055, 0.3182, 0], ["Os", "4e", 0, 0, 0.318], ["O", "4d", 0, 0.5, 0.25], ["O", "16i", 0.0942, 0.8137, 0.2413]], "relaxed_in": "r²SCAN", "before_relaxation": {"source": "a calculated one from the Open Quantum Materials Database", "space_group": "I4/m", "cell": {"a": 8.927, "c": 5.978}, "sites": [["La", "8h", 0.1047, 0.3181, 0], ["Os", "4e", 0, 0, 0.3164], ["O", "4d", 0, 0.5, 0.25], ["O", "16i", 0.0957, 0.8115, 0.2415]]}}, "values": {"formation_energy_eV_per_atom": -2.839, "energy_above_hull_meV_per_atom": 0, "cohesive_energy_eV_per_atom": 6.61, "band_gap_eV": 0.88, "gap_is_direct": false, "least_direct_gap_eV": 1.03, "density_g_per_cm3": 7.52, "volume_Å3_per_atom": 15.12, "magnetic_order": "antiferromagnetic", "kind_of_order_is_decided_in_this_method": true, "net_moment_μB_per_formula_unit": 0.0, "formation_energy_with_spin_orbit_eV_per_atom": -2.84, "band_gap_with_spin_orbit_eV": 0.89, "dimensions_of_bonding": 3, "is_polar": false, "nearest_neighbours_Å": {"Os–O": 1.93, "La–O": 2.41}, "neighbours": {"La": "8 O at 2.41 to 2.59 Å [LaO₈ cube]", "Os": "4 O at 1.93 Å and 1 Os at 2.19 Å [OsO₄, all to one side, with angles of 87 and 152°]", "O1": "4 La at 2.41 Å", "O2": "1 Os at 1.93 Å and 3 La (1 at 2.56, 1 at 2.58 and 1 at 2.59 Å)"}, "shortest_distances_of_other_pairs_Å": {"La–Os": 3.56, "La–La": 3.77}, "lowest_mixture_of_other_formulas": [{"formula": "La3OsO7", "space_group": "Cmcm", "share_of_atoms": 0.55, "formation_energy_eV_per_atom": -2.988, "structure_is_from": "the Materials Project"}, {"formula": "La4Os2O11", "space_group": "P4_2/n", "share_of_atoms": 0.425, "formation_energy_eV_per_atom": -2.769, "structure_is_by_analogy": true}, {"formula": "Os", "share_of_atoms": 0.025}], "energy_above_that_mixture_meV_per_atom": -19}, "notes_on_the_results": {"notes": ["Through its 8 O, La shares edges with 9 La and 2 Os, and corners with 2 Os. Through its 4 O, Os shares edges with 4 La, and corners with 4 La.", "The relaxed crystal is itself among the listed phases, one built by analogy with a form of La₂ReO₅.", "The band gap is indirect, from the zone-boundary point k = (0.5, 0.5, 0) to a point near k = (0, 0, 0.5). The least direct gap lies at the zone-boundary point k = (0.5, 0, 0.5). Here k is in the reciprocal axes of the conventional cell.", "Without a U, the gap in r²SCAN of a compound with moments on an open d shell can be several times too narrow."]}, "run_times": {"relaxation_and_ground_state": ["The learned potential PET-MAD, first guess at the structure, which DFT may not use (16 atoms): 8 s on 4 vCPUs (Intel Xeon).", "r²SCAN single point, 11 runs: from 7 s (16 atoms, 45 k-points, light settings) to 28 s (32 atoms, 24 k-points, spin-polarised, light settings) on 4 vCPUs (Intel Xeon), summing to 2.5 min.", "r²SCAN single point, 9 runs (spin-polarised): from 11 s (16 atoms, 192 k-points) to 20 s (32 atoms, 32 k-points, light settings) on 16 vCPUs (Intel Xeon), summing to 2.4 min.", "r²SCAN relaxation, 4 runs (16 atoms): from 13 s (96 k-points, 7 steps) to 30 s (180 k-points, spin-polarised, 7 steps) on 16 vCPUs (Intel Xeon), summing to 83 s.", "r²SCAN single point with band energies, 2 runs (16 atoms, 192 k-points, spin-polarised): 34 s (bands at 61 k-points) and 56 s (bands at 92 k-points) on 16 vCPUs (Intel Xeon).", "r²SCAN single point with band energies (16 atoms, 45 k-points, bands at 10 k-points, spin-polarised): 26 s on 4 vCPUs (Intel Xeon).", "r²SCAN+SOC single point with band energies (16 atoms, 45 k-points, bands at 10 k-points): 24 s on 16 vCPUs (Intel Xeon).", "Together these used 1.7 vCPU-hours."]}}